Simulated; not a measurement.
{"material": "amorphous Hf₉₃La₇ oxide", "nominal_atomic_percent": {"Hf": 31.37, "La": 2.36, "O": 66.27}, "how_its_cells_were_made": "The learned potential PET-MAD-S 1.6 cooled 6 melts of about 100 atoms (starting temperature 4400 to 4500 K) at 96 to 99 K/ps, with its pressure corrected to DFT's, to 45% of their starting temperature, and then to 300 K in a few ps. VASP, in r²SCAN+rVV10 without spin, then relaxed each glass's atoms and volume at 0 K. Springs kept the hot anions from pairing. So fast a quench leaves more disorder than a real glass has, and the composition may really crystallise or unmix.", "cell": "Number 1 of 6. One cell's values scatter about the glass's.", "atoms_in_the_cell": {"Hf": 32, "La": 2, "O": 67}, "structure": {"method": "A learned potential's quench, last relaxed in r²SCAN+rVV10 by our DFT code.", "cubic_cell_side_angstrom": 10.856, "positions_angstrom": {"Hf": [[6.61, 0.53, 9.46], [0.93, 6.44, 2.93], [2.97, 10.59, 6.57], [3.15, 0.81, 3.38], [9.32, 5.03, 1.02], [7.62, 5.88, 6.16], [5.03, 3.29, 0.81], [1.4, 3.67, 0.09], [10.1, 10.13, 8.14], [2.69, 3.34, 8.08], [7.12, 3.74, 3.17], [1.33, 8.08, 9.11], [1.08, 0.49, 0.09], [7.84, 7.25, 2.95], [3.33, 4.32, 3.38], [2.75, 8.81, 1.69], [6.79, 3.47, 8.54], [8.83, 9.4, 0.39], [5.37, 9.32, 4.39], [0.29, 1.27, 5.74], [0.43, 4.82, 5.92], [6.9, 8.62, 7.68], [5.96, 0.41, 1.71], [5.15, 2.6, 6.11], [10.76, 10.1, 3.02], [9.48, 5.7, 8.82], [10.16, 8.06, 5.75], [4.31, 9.08, 9.67], [6.93, 6.54, 10.56], [3.47, 6.12, 0.01], [0.1, 3.03, 3.05], [9.88, 2.48, 8.6]], "La": [[3.8, 6.52, 5.94], [7.86, 0.52, 5.31]], "O": [[6.64, 2.36, 1.65], [2.2, 2.56, 3.51], [10.36, 3.99, 10.07], [10.32, 10.62, 1.09], [10.52, 0.8, 9.53], [0.68, 2.94, 7.28], [3.19, 7.2, 9.24], [4.48, 0.73, 4.95], [5.23, 4.26, 2.64], [9.76, 6.03, 6.66], [7.44, 5.56, 1.65], [5.98, 7.68, 3.59], [9.13, 8.97, 2.51], [9.78, 6.38, 2.54], [1.14, 4.64, 3.97], [3.05, 6.27, 3.54], [2.02, 2.08, 9.79], [10.56, 9.08, 9.87], [8.84, 4.0, 7.76], [6.47, 1.65, 7.4], [0.44, 8.55, 7.39], [8.08, 9.87, 9.2], [6.53, 9.72, 5.96], [0.75, 2.13, 1.24], [6.69, 2.47, 4.62], [4.27, 7.91, 0.67], [3.1, 4.23, 1.21], [7.55, 5.36, 4.24], [5.29, 5.23, 10.77], [1.84, 0.2, 4.86], [9.52, 1.05, 7.01], [8.81, 9.05, 7.03], [6.03, 7.12, 6.47], [1.04, 0.15, 7.24], [0.7, 6.78, 5.03], [8.09, 1.99, 9.29], [4.18, 4.12, 5.14], [9.06, 3.51, 2.42], [6.58, 4.27, 6.63], [3.37, 1.71, 6.99], [4.21, 1.65, 1.81], [1.9, 6.94, 1.09], [7.86, 6.76, 8.26], [5.12, 10.59, 10.79], [0.46, 4.69, 1.6], [5.52, 10.07, 8.3], [2.28, 9.54, 10.7], [5.86, 7.8, 9.35], [4.65, 3.68, 7.93], [7.33, 8.09, 0.97], [2.56, 4.66, 9.63], [4.22, 9.92, 2.69], [10.24, 9.96, 5.03], [2.9, 9.44, 8.21], [5.65, 2.37, 9.98], [7.56, 0.1, 0.54], [10.39, 3.17, 5.08], [8.45, 7.54, 4.91], [7.76, 4.7, 9.99], [1.16, 8.48, 3.01], [3.71, 8.91, 5.53], [0.48, 6.34, 8.97], [1.82, 10.72, 2.08], [9.12, 6.68, 10.64], [2.2, 4.95, 6.82], [6.73, 10.56, 3.38], [10.41, 1.16, 3.69]]}}, "density": {"method": "The volume that VASP's r²SCAN+rVV10 gave after the learned potential's quench.", "known_error": "It was 4% from the measured density (root mean square) in 45 oxide glasses and dense films.", "g_per_cm3": 9.17}, "thermal_conductivity": {"method": "Calculated by the harmonic theory of Allen and Feldman, in r²SCAN+rVV10 without spin, by our plane-wave PAW DFT code. That relaxed the cell's atoms again at its volume, to 0.003 eV/Å, and found its force constants by perturbation theory, at 500 eV and Γ. They were interpolated to 4×4×4 wavevectors, with the long-ranged forces of the Born charges. A mode's diffusivity sums its couplings to the others by the heat flux, and we gave that sum's delta function a Gaussian's standard deviation of 1.1 meV, which is four spacings of the lower half of the modes. The modes have Bose–Einstein statistics, and the structure is frozen at every temperature. Anharmonicity, the long free paths of sound waves, any electrons' heat and a film's interfaces are left out.", "known_error": "It usually reads low, and it failed its check on films. For about 55 bulk oxide glasses at room temperature, it gave a median 0.8 of the measured value, and 0.65 to 1.1 for eight in ten. About a quarter of those were measured as diffusivities, which we multiplied by our own heat capacities. For 19 oxide and nitride films the median was 0.8 too, but that range was 0.5 to 1.6, and it predicted the changes between one laboratory's films no better than assuming none. In–Zn and In–Ga–Zn oxides read 0.45 to 0.75, and no oxide of Hf or Zr could be checked. Other temperatures are nearly unchecked, and the cold values can be much lower still, as Si₃N₄'s was at 100 K.", "cautions": ["Some of these results are doubtful; see the notes after them."], "at_300_k_w_per_m_k": 0.848, "along_x_y_and_z_at_300_k_w_per_m_k": [0.854, 0.854, 0.836], "by_temperature_w_per_m_k": {"100 K": 0.424, "150 K": 0.58, "200 K": 0.699, "250 K": 0.786, "300 K": 0.848, "400 K": 0.926, "500 K": 0.969, "600 K": 0.995}, "notes_on_the_results": {"cautions": ["In this cell, some interpolated modes away from Γ are imaginary, and are left out."]}}, "dielectric_response": {"method": "Perturbation theory in r²SCAN+rVV10 by our DFT code, on a shifted 2×2×2 mesh, with the ions' part from the harmonic modes at Γ. One soft mode can dominate that part in a cell.", "known_error": "These weren't themselves checked against measurements. In 356 oxide cells both constants were a median 2% above those of a method in VASP, whose static constant erred by about 25% against measured oxides. That one was 1.6 to 1.8 times too high for five of nine films with much La or Zr, and only 0.4 to 0.6 of the four highest measured constants, those of Nb₂O₅, SrTa₂O₆, LaLuO₃ and a bismuth borate.", "electronic_dielectric_constant": 4.33, "static_dielectric_constant": 25.4, "mean_born_charges_e": {"Hf": 4.96, "La": 4.37, "O": -2.5}}, "run_times": ["r²SCAN+rVV10 relaxation, perturbation theory with a field and Allen–Feldman sums in our DFT code (101 atoms): 930 s on 16 vCPUs (AMD EPYC)."]}